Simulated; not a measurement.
{"formula": "Ba4OF6", "space_group": "P6_3mc", "property": "effective masses", "method": {"name": "r²SCAN without spin–orbit coupling or phonons, as the bare bands' conductivity masses, averaged over each edge's carriers at 300 K", "program": "The DFT code and BoltzTraP2 26.3.1", "known_error": "We have no test on bands as narrow as its holes', whose masses depend strongly on the functional, and whose real carriers often hop as small polarons, while in our tests the electrons' masses of 12 semiconductors were 8% off HSE06's."}, "notes": ["A carrier's mass is the harmonic mean over directions.", "The distance to the next band is the least at one k-point, among the states within 0.1 eV of the edge.", "Values are capped at 50 mₑ. A heavier mass is only rough, and the interpolation's noise can make it far too light.", "The remaining notes are on the crystal's structure and ground state.", "The gap of a halide in r²SCAN is typically 25 to 35% too narrow, by our tests."], "caution": "The crystal's structure or ground state is in some doubt; see the notes after the results.", "structure": {"cell": {"a": 8.822, "c": 6.568}, "sites": [["Ba", "2b", "1/3", "2/3", 0], ["Ba", "6c", 0.1836, 0.8164, 0.4858], ["O", "2b", "1/3", "2/3", 0.3734], ["F", "6c", 0.1502, 0.8498, 0.079], ["F", "6c", 0.4677, 0.5323, 0.7436]], "relaxed_in": "r²SCAN", "starting_structure": "a calculated one from the Alexandria database"}, "values": {"electron_mass_mₑ": 0.79, "electron_masses_by_direction_mₑ": {"in the ab plane": 0.88, "along c": 0.65}, "electron_density_of_states_mass_mₑ": 0.76, "effective_density_of_conduction_states_at_300_K_per_cm3": 1.7e+19, "conduction_bottom_at": "Γ", "distance_to_the_next_conduction_band_eV": 0.86, "hole_mass_mₑ": 26, "hole_masses_by_direction_mₑ": {"in the ab plane": 20, "along c": "over 50"}, "hole_density_of_states_mass_mₑ": 27, "effective_density_of_valence_states_at_300_K_per_cm3": 3.5e+21, "valence_top_at": "H", "distance_to_the_next_valence_band_eV": 0.0}, "ground_state": {"method": "r²SCAN", "program": "dft", "energy_above_hull_meV_per_atom": 55, "magnetic_order": "none"}, "notes_on_the_results": {"notes": ["Holes, whose edge lies at H: 20.4 mₑ in the ab plane and 57 along c, with a harmonic mean of 25.9. Their density-of-states mass, with all bands and valleys, is 26.8 mₑ. Two bands meet at the edge, to within 5 meV.", "The remaining notes are on the crystal's structure and ground state.", "Another structure of this formula, one from the Materials Project in space group P4_2/nmc, lies 30 meV per atom below the crystal."]}, "run_times": {"this_property": ["r²SCAN single point with band energies, 5 runs (22 atoms, 36 k-points): from 10 s (bands at 20 k-points) to 64 s (bands at 320 k-points) on 16 vCPUs (AMD EPYC), summing to 2.8 min.", "BoltzTraP2, band interpolation and Boltzmann transport (22 atoms, 7 bands, 83 irreducible k-points): 5 s on 4 vCPUs (AMD EPYC).", "Together these used 45 vCPU-minutes."]}}